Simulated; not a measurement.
{"series": "Core levels after adsorption of SiH(NMe2)3 on hydroxylated crystalline oxides", "what_changes": "the oxide", "about": "These values are gathered from the members' own records, and the series may have further members that aren't given here. A pair of members is compared in the methods that have both. The methods disagree on it if two put it in opposite orders, each by more than any stated margin, and it's otherwise too close to tell if one is within that margin. Signs are counted likewise. A percentage is null where the mean size is within the margin. Agreement between methods doesn't show that they're right.", "quantities": [{"quantity": "Si 2p3/2 binding energy from the clean face's vacuum level, in eV", "methods_and_checks": ["Plane-wave PAW DFT in VASP 6.6.1, as the difference of total energies with and without a core hole, corrected on a surface for the hole's periodic images. Each functional takes the same structure, which r²SCAN+rVV10 in our DFT code relaxed, mostly from a learned potential's proposal. Each element's binding energies are tied to one measured line, so the functionals' agreement on their size shows little, and it's their changes between members that test them. The runs have a frozen core, and on our test molecules r²SCAN's 2p shifts of Al, Si, P and S were on average 6 to 7% larger than all-electron PySCF's, by up to 0.6 eV, and some metals' were off by as large a share or more. A small shift whose initial- and final-state parts nearly cancel can be off by a larger one. A member with unlike atoms of an element gives the sort that its note names. Unless the quantity names an element, that atom can be of another element from one member to the next, as the one that binds comes first. Outside metals each face has its own zero, its vacuum level, so a change of binding energy between faces includes that of their potentials, and spectra wouldn't show it as it stands. Members can differ in their site and coverage, and their own records have the known errors."], "members": [{"member": "hydroxylated α-Al₂O₃(0001), with 15.3 bridging OH per nm²", "note": "2p3/2 of Si in SiH(NMe2)3 (which has no bond to the surface), bonded to H and 3 N; its sort is unchecked against measurements", "r²SCAN": 105.35, "HSE06": 105.38, "PBEsol": 105.28}, {"member": "α-cristobalite SiO₂(101) with 4.9 single silanols per nm²", "note": "2p3/2 of Si in SiH(NMe2)3 (which has no bond to the surface), bonded to H and 3 N; its sort is unchecked against measurements", "r²SCAN": 106.23, "HSE06": 106.27, "PBEsol": 106.13}, {"member": "hydroxylated monoclinic ZrO₂(-111), with 4.5 bridging OH per nm²", "note": "2p3/2 of Si in SiH(NMe2)3, bonded to H and 3 N; its sort is unchecked against measurements", "r²SCAN": 106.43, "HSE06": 106.51, "PBEsol": 106.33}, {"member": "hydroxylated monoclinic HfO₂(-111), with 2.3 terminal OH and 2.3 bridging OH per nm²", "note": "2p3/2 of Si in SiH(NMe2)3, bonded to H and 3 N; its sort is unchecked against measurements", "r²SCAN": 106.53, "HSE06": 106.6, "PBEsol": 106.42}], "agreement": {"margin": 0.1, "all methods": {"on_each_member's_sign": {"agree": 4, "disagree": 0}, "on_each_pair's_order": {"agree": 5, "disagree": 0, "too_close_to_tell": 1}}, "HSE06 against r²SCAN": {"on_each_member's_sign": {"agree": 4, "disagree": 0}, "on_each_pair's_order": {"agree": 5, "disagree": 0, "too_close_to_tell": 1}, "mean_difference": 0.055, "mean_absolute_difference_as_percent_of_the_mean_size": 0.1, "mean_absolute_difference_in_changes_between_members_as_percent_of_their_mean_size": 4.8}, "PBEsol against r²SCAN": {"on_each_member's_sign": {"agree": 4, "disagree": 0}, "on_each_pair's_order": {"agree": 5, "disagree": 0, "too_close_to_tell": 1}, "mean_difference": -0.095, "mean_absolute_difference_as_percent_of_the_mean_size": 0.1, "mean_absolute_difference_in_changes_between_members_as_percent_of_their_mean_size": 3.2}}}, {"quantity": "shift from free SiH(NMe2)3's Si bonded to H and 3 N, in eV", "methods_and_checks": ["Plane-wave PAW DFT in VASP 6.6.1, as the difference of total energies with and without a core hole, corrected on a surface for the hole's periodic images. Each functional takes the same structure, which r²SCAN+rVV10 in our DFT code relaxed, mostly from a learned potential's proposal. Each element's binding energies are tied to one measured line, so the functionals' agreement on their size shows little, and it's their changes between members that test them. The runs have a frozen core, and on our test molecules r²SCAN's 2p shifts of Al, Si, P and S were on average 6 to 7% larger than all-electron PySCF's, by up to 0.6 eV, and some metals' were off by as large a share or more. A small shift whose initial- and final-state parts nearly cancel can be off by a larger one. A member with unlike atoms of an element gives the sort that its note names. Unless the quantity names an element, that atom can be of another element from one member to the next, as the one that binds comes first. Outside metals each face has its own zero, its vacuum level, so a change of binding energy between faces includes that of their potentials, and spectra wouldn't show it as it stands. Members can differ in their site and coverage, and their own records have the known errors."], "members": [{"member": "hydroxylated α-Al₂O₃(0001), with 15.3 bridging OH per nm²", "note": "2p3/2 of Si in SiH(NMe2)3 (which has no bond to the surface), bonded to H and 3 N; counted from free SiH(NMe2)3's Si bonded to H and 3 N; its sort is unchecked against measurements", "r²SCAN": -0.81, "HSE06": -0.83, "PBEsol": -0.81}, {"member": "α-cristobalite SiO₂(101) with 4.9 single silanols per nm²", "note": "2p3/2 of Si in SiH(NMe2)3 (which has no bond to the surface), bonded to H and 3 N; counted from free SiH(NMe2)3's Si bonded to H and 3 N; its sort is unchecked against measurements", "r²SCAN": 0.07, "HSE06": 0.06, "PBEsol": 0.04}, {"member": "hydroxylated monoclinic ZrO₂(-111), with 4.5 bridging OH per nm²", "note": "2p3/2 of Si in SiH(NMe2)3, bonded to H and 3 N; counted from free SiH(NMe2)3's Si bonded to H and 3 N; its sort is unchecked against measurements", "r²SCAN": 0.27, "HSE06": 0.31, "PBEsol": 0.24}, {"member": "hydroxylated monoclinic HfO₂(-111), with 2.3 terminal OH and 2.3 bridging OH per nm²", "note": "2p3/2 of Si in SiH(NMe2)3, bonded to H and 3 N; counted from free SiH(NMe2)3's Si bonded to H and 3 N; its sort is unchecked against measurements", "r²SCAN": 0.37, "HSE06": 0.39, "PBEsol": 0.34}], "agreement": {"margin": 0.1, "all methods": {"on_each_member's_sign": {"agree": 3, "disagree": 0, "too_close_to_tell": 1}, "on_each_pair's_order": {"agree": 5, "disagree": 0, "too_close_to_tell": 1}}, "HSE06 against r²SCAN": {"on_each_member's_sign": {"agree": 3, "disagree": 0, "too_close_to_tell": 1}, "on_each_pair's_order": {"agree": 5, "disagree": 0, "too_close_to_tell": 1}, "mean_difference": 0.0075, "mean_absolute_difference_as_percent_of_the_mean_size": 5.9, "mean_absolute_difference_in_changes_between_members_as_percent_of_their_mean_size": 5.6}, "PBEsol against r²SCAN": {"on_each_member's_sign": {"agree": 3, "disagree": 0, "too_close_to_tell": 1}, "on_each_pair's_order": {"agree": 5, "disagree": 0, "too_close_to_tell": 1}, "mean_difference": -0.0225, "mean_absolute_difference_as_percent_of_the_mean_size": 5.9, "mean_absolute_difference_in_changes_between_members_as_percent_of_their_mean_size": 2.4}}}, {"quantity": "N 1s binding energy from the clean face's vacuum level, in eV", "methods_and_checks": ["Plane-wave PAW DFT in VASP 6.6.1, as the difference of total energies with and without a core hole, corrected on a surface for the hole's periodic images. Each functional takes the same structure, which r²SCAN+rVV10 in our DFT code relaxed, mostly from a learned potential's proposal. Each element's binding energies are tied to one measured line, so the functionals' agreement on their size shows little, and it's their changes between members that test them. The runs have a frozen core, and on our test molecules r²SCAN's 2p shifts of Al, Si, P and S were on average 6 to 7% larger than all-electron PySCF's, by up to 0.6 eV, and some metals' were off by as large a share or more. A small shift whose initial- and final-state parts nearly cancel can be off by a larger one. A member with unlike atoms of an element gives the sort that its note names. Unless the quantity names an element, that atom can be of another element from one member to the next, as the one that binds comes first. Outside metals each face has its own zero, its vacuum level, so a change of binding energy between faces includes that of their potentials, and spectra wouldn't show it as it stands. Members can differ in their site and coverage, and their own records have the known errors."], "members": [{"member": "hydroxylated α-Al₂O₃(0001), with 15.3 bridging OH per nm²", "note": "1s of N in SiH(NMe2)3 (which has no bond to the surface), bonded to 2 C and Si; its sort is unchecked against measurements", "r²SCAN": 402.78, "HSE06": 402.8, "PBEsol": 402.92}, {"member": "α-cristobalite SiO₂(101) with 4.9 single silanols per nm²", "note": "1s of N in SiH(NMe2)3 (which has no bond to the surface), bonded to 2 C and Si; the mean of 2 at 403.76 and 1 at 404.11 in r²SCAN; its sort is unchecked against measurements", "r²SCAN": 403.88, "HSE06": 403.89, "PBEsol": 404.01}, {"member": "hydroxylated monoclinic ZrO₂(-111), with 4.5 bridging OH per nm²", "note": "1s of N in SiH(NMe2)3, bonded to 2 C and Si, and to Zr of the surface; its sort is unchecked against measurements", "r²SCAN": 403.9, "HSE06": 403.98, "PBEsol": 404.01}, {"member": "hydroxylated monoclinic HfO₂(-111), with 2.3 terminal OH and 2.3 bridging OH per nm²", "note": "1s of N in SiH(NMe2)3, bonded to 2 C and Si, and to Hf of the surface; its sort is unchecked against measurements", "r²SCAN": 404.08, "HSE06": 404.17, "PBEsol": 404.17}], "agreement": {"margin": 0.1, "all methods": {"on_each_member's_sign": {"agree": 4, "disagree": 0}, "on_each_pair's_order": {"agree": 5, "disagree": 0, "too_close_to_tell": 1}}, "HSE06 against r²SCAN": {"on_each_member's_sign": {"agree": 4, "disagree": 0}, "on_each_pair's_order": {"agree": 5, "disagree": 0, "too_close_to_tell": 1}, "mean_difference": 0.05, "mean_absolute_difference_as_percent_of_the_mean_size": 0.0, "mean_absolute_difference_in_changes_between_members_as_percent_of_their_mean_size": 7.7}, "PBEsol against r²SCAN": {"on_each_member's_sign": {"agree": 4, "disagree": 0}, "on_each_pair's_order": {"agree": 5, "disagree": 0, "too_close_to_tell": 1}, "mean_difference": 0.118, "mean_absolute_difference_as_percent_of_the_mean_size": 0.0, "mean_absolute_difference_in_changes_between_members_as_percent_of_their_mean_size": 4.3}}}, {"quantity": "shift from free SiH(NMe2)3's N bonded to 2 C and Si, in eV", "methods_and_checks": ["Plane-wave PAW DFT in VASP 6.6.1, as the difference of total energies with and without a core hole, corrected on a surface for the hole's periodic images. Each functional takes the same structure, which r²SCAN+rVV10 in our DFT code relaxed, mostly from a learned potential's proposal. Each element's binding energies are tied to one measured line, so the functionals' agreement on their size shows little, and it's their changes between members that test them. The runs have a frozen core, and on our test molecules r²SCAN's 2p shifts of Al, Si, P and S were on average 6 to 7% larger than all-electron PySCF's, by up to 0.6 eV, and some metals' were off by as large a share or more. A small shift whose initial- and final-state parts nearly cancel can be off by a larger one. A member with unlike atoms of an element gives the sort that its note names. Unless the quantity names an element, that atom can be of another element from one member to the next, as the one that binds comes first. Outside metals each face has its own zero, its vacuum level, so a change of binding energy between faces includes that of their potentials, and spectra wouldn't show it as it stands. Members can differ in their site and coverage, and their own records have the known errors."], "members": [{"member": "hydroxylated α-Al₂O₃(0001), with 15.3 bridging OH per nm²", "note": "1s of N in SiH(NMe2)3 (which has no bond to the surface), bonded to 2 C and Si; counted from free SiH(NMe2)3's N bonded to 2 C and Si; its sort is unchecked against measurements", "r²SCAN": -0.96, "HSE06": -0.99, "PBEsol": -0.99}, {"member": "α-cristobalite SiO₂(101) with 4.9 single silanols per nm²", "note": "1s of N in SiH(NMe2)3 (which has no bond to the surface), bonded to 2 C and Si; the mean of 2 at 0.01 and 1 at 0.36 in r²SCAN; counted from free SiH(NMe2)3's N bonded to 2 C and Si; its sort is unchecked against measurements", "r²SCAN": 0.13, "HSE06": 0.1, "PBEsol": 0.1}, {"member": "hydroxylated monoclinic ZrO₂(-111), with 4.5 bridging OH per nm²", "note": "1s of N in SiH(NMe2)3, bonded to 2 C and Si, and to Zr of the surface; counted from free SiH(NMe2)3's N bonded to 2 C and Si; its sort is unchecked against measurements", "r²SCAN": 0.16, "HSE06": 0.2, "PBEsol": 0.1}, {"member": "hydroxylated monoclinic HfO₂(-111), with 2.3 terminal OH and 2.3 bridging OH per nm²", "note": "1s of N in SiH(NMe2)3, bonded to 2 C and Si, and to Hf of the surface; counted from free SiH(NMe2)3's N bonded to 2 C and Si; its sort is unchecked against measurements", "r²SCAN": 0.32, "HSE06": 0.37, "PBEsol": 0.25}], "agreement": {"margin": 0.1, "all methods": {"on_each_member's_sign": {"agree": 2, "disagree": 0, "too_close_to_tell": 2}, "on_each_pair's_order": {"agree": 5, "disagree": 0, "too_close_to_tell": 1}}, "HSE06 against r²SCAN": {"on_each_member's_sign": {"agree": 3, "disagree": 0, "too_close_to_tell": 1}, "on_each_pair's_order": {"agree": 5, "disagree": 0, "too_close_to_tell": 1}, "mean_difference": 0.0075, "mean_absolute_difference_as_percent_of_the_mean_size": 9.6, "mean_absolute_difference_in_changes_between_members_as_percent_of_their_mean_size": 8.0}, "PBEsol against r²SCAN": {"on_each_member's_sign": {"agree": 2, "disagree": 0, "too_close_to_tell": 2}, "on_each_pair's_order": {"agree": 5, "disagree": 0, "too_close_to_tell": 1}, "mean_difference": -0.0475, "mean_absolute_difference_as_percent_of_the_mean_size": 12.1, "mean_absolute_difference_in_changes_between_members_as_percent_of_their_mean_size": 3.9}}}, {"quantity": "C 1s binding energy from the clean face's vacuum level, in eV", "methods_and_checks": ["Plane-wave PAW DFT in VASP 6.6.1, as the difference of total energies with and without a core hole, corrected on a surface for the hole's periodic images. Each functional takes the same structure, which r²SCAN+rVV10 in our DFT code relaxed, mostly from a learned potential's proposal. Each element's binding energies are tied to one measured line, so the functionals' agreement on their size shows little, and it's their changes between members that test them. The runs have a frozen core, and on our test molecules r²SCAN's 2p shifts of Al, Si, P and S were on average 6 to 7% larger than all-electron PySCF's, by up to 0.6 eV, and some metals' were off by as large a share or more. A small shift whose initial- and final-state parts nearly cancel can be off by a larger one. A member with unlike atoms of an element gives the sort that its note names. Unless the quantity names an element, that atom can be of another element from one member to the next, as the one that binds comes first. Outside metals each face has its own zero, its vacuum level, so a change of binding energy between faces includes that of their potentials, and spectra wouldn't show it as it stands. Members can differ in their site and coverage, and their own records have the known errors."], "members": [{"member": "hydroxylated α-Al₂O₃(0001), with 15.3 bridging OH per nm²", "note": "1s of C in SiH(NMe2)3 (which has no bond to the surface), bonded to 3 H and N; its sort is unchecked against measurements", "r²SCAN": 289.74, "HSE06": 289.75, "PBEsol": 289.71}, {"member": "α-cristobalite SiO₂(101) with 4.9 single silanols per nm²", "note": "1s of C in SiH(NMe2)3 (which has no bond to the surface), bonded to 3 H and N; its sort is unchecked against measurements", "r²SCAN": 290.85, "HSE06": 290.85, "PBEsol": 290.78}, {"member": "hydroxylated monoclinic ZrO₂(-111), with 4.5 bridging OH per nm²", "note": "1s of C in SiH(NMe2)3, bonded to 3 H and N; its sort is unchecked against measurements", "r²SCAN": 290.54, "HSE06": 290.58, "PBEsol": 290.49}, {"member": "hydroxylated monoclinic HfO₂(-111), with 2.3 terminal OH and 2.3 bridging OH per nm²", "note": "1s of C in SiH(NMe2)3, bonded to 3 H and N; its sort is unchecked against measurements", "r²SCAN": 290.49, "HSE06": 290.54, "PBEsol": 290.42}], "agreement": {"margin": 0.1, "all methods": {"on_each_member's_sign": {"agree": 4, "disagree": 0}, "on_each_pair's_order": {"agree": 5, "disagree": 0, "too_close_to_tell": 1}}, "HSE06 against r²SCAN": {"on_each_member's_sign": {"agree": 4, "disagree": 0}, "on_each_pair's_order": {"agree": 5, "disagree": 0, "too_close_to_tell": 1}, "mean_difference": 0.025, "mean_absolute_difference_as_percent_of_the_mean_size": 0.0, "mean_absolute_difference_in_changes_between_members_as_percent_of_their_mean_size": 5.3}, "PBEsol against r²SCAN": {"on_each_member's_sign": {"agree": 4, "disagree": 0}, "on_each_pair's_order": {"agree": 5, "disagree": 0, "too_close_to_tell": 1}, "mean_difference": -0.055, "mean_absolute_difference_as_percent_of_the_mean_size": 0.0, "mean_absolute_difference_in_changes_between_members_as_percent_of_their_mean_size": 4.1}}}, {"quantity": "shift from free SiH(NMe2)3's C bonded to 3 H and N, in eV", "methods_and_checks": ["Plane-wave PAW DFT in VASP 6.6.1, as the difference of total energies with and without a core hole, corrected on a surface for the hole's periodic images. Each functional takes the same structure, which r²SCAN+rVV10 in our DFT code relaxed, mostly from a learned potential's proposal. Each element's binding energies are tied to one measured line, so the functionals' agreement on their size shows little, and it's their changes between members that test them. The runs have a frozen core, and on our test molecules r²SCAN's 2p shifts of Al, Si, P and S were on average 6 to 7% larger than all-electron PySCF's, by up to 0.6 eV, and some metals' were off by as large a share or more. A small shift whose initial- and final-state parts nearly cancel can be off by a larger one. A member with unlike atoms of an element gives the sort that its note names. Unless the quantity names an element, that atom can be of another element from one member to the next, as the one that binds comes first. Outside metals each face has its own zero, its vacuum level, so a change of binding energy between faces includes that of their potentials, and spectra wouldn't show it as it stands. Members can differ in their site and coverage, and their own records have the known errors."], "members": [{"member": "hydroxylated α-Al₂O₃(0001), with 15.3 bridging OH per nm²", "note": "1s of C in SiH(NMe2)3 (which has no bond to the surface), bonded to 3 H and N; counted from free SiH(NMe2)3's C bonded to 3 H and N; its sort is unchecked against measurements", "r²SCAN": -1.39, "HSE06": -1.39, "PBEsol": -1.41}, {"member": "α-cristobalite SiO₂(101) with 4.9 single silanols per nm²", "note": "1s of C in SiH(NMe2)3 (which has no bond to the surface), bonded to 3 H and N; counted from free SiH(NMe2)3's C bonded to 3 H and N; its sort is unchecked against measurements", "r²SCAN": -0.28, "HSE06": -0.29, "PBEsol": -0.33}, {"member": "hydroxylated monoclinic ZrO₂(-111), with 4.5 bridging OH per nm²", "note": "1s of C in SiH(NMe2)3, bonded to 3 H and N; counted from free SiH(NMe2)3's C bonded to 3 H and N; its sort is unchecked against measurements", "r²SCAN": -0.59, "HSE06": -0.56, "PBEsol": -0.63}, {"member": "hydroxylated monoclinic HfO₂(-111), with 2.3 terminal OH and 2.3 bridging OH per nm²", "note": "1s of C in SiH(NMe2)3, bonded to 3 H and N; counted from free SiH(NMe2)3's C bonded to 3 H and N; its sort is unchecked against measurements", "r²SCAN": -0.64, "HSE06": -0.6, "PBEsol": -0.69}], "agreement": {"margin": 0.1, "all methods": {"on_each_member's_sign": {"agree": 4, "disagree": 0}, "on_each_pair's_order": {"agree": 5, "disagree": 0, "too_close_to_tell": 1}}, "HSE06 against r²SCAN": {"on_each_member's_sign": {"agree": 4, "disagree": 0}, "on_each_pair's_order": {"agree": 5, "disagree": 0, "too_close_to_tell": 1}, "mean_difference": 0.015, "mean_absolute_difference_as_percent_of_the_mean_size": 2.8, "mean_absolute_difference_in_changes_between_members_as_percent_of_their_mean_size": 5.3}, "PBEsol against r²SCAN": {"on_each_member's_sign": {"agree": 4, "disagree": 0}, "on_each_pair's_order": {"agree": 5, "disagree": 0, "too_close_to_tell": 1}, "mean_difference": -0.04, "mean_absolute_difference_as_percent_of_the_mean_size": 5.5, "mean_absolute_difference_in_changes_between_members_as_percent_of_their_mean_size": 3.0}}}, {"quantity": "shift from the substrate's own line, of a surface atom that the species has changed, in eV", "methods_and_checks": ["Plane-wave PAW DFT in VASP 6.6.1, as the difference of total energies with and without a core hole, corrected on a surface for the hole's periodic images. Each functional takes the same structure, which r²SCAN+rVV10 in our DFT code relaxed, mostly from a learned potential's proposal. Each element's binding energies are tied to one measured line, so the functionals' agreement on their size shows little, and it's their changes between members that test them. The runs have a frozen core, and on our test molecules r²SCAN's 2p shifts of Al, Si, P and S were on average 6 to 7% larger than all-electron PySCF's, by up to 0.6 eV, and some metals' were off by as large a share or more. A small shift whose initial- and final-state parts nearly cancel can be off by a larger one. A member with unlike atoms of an element gives the sort that its note names. Unless the quantity names an element, that atom can be of another element from one member to the next, as the one that binds comes first. Outside metals each face has its own zero, its vacuum level, so a change of binding energy between faces includes that of their potentials, and spectra wouldn't show it as it stands. Members can differ in their site and coverage, and their own records have the known errors."], "members": [{"member": "hydroxylated monoclinic ZrO₂(-111), with 4.5 bridging OH per nm²", "note": "3d5/2 of surface Zr bonded to 6 O, and to N of the species; the mean of 1 at -0.18 and 1 at 0.19 in r²SCAN; its sort is unchecked against measurements", "r²SCAN": 0.01, "HSE06": 0.03, "PBEsol": 0.0}, {"member": "hydroxylated monoclinic HfO₂(-111), with 2.3 terminal OH and 2.3 bridging OH per nm²", "note": "4f7/2 of surface Hf bonded to 6 O, and to N of the species; its sort is unchecked against measurements", "r²SCAN": 0.19, "HSE06": 0.22, "PBEsol": 0.17}], "agreement": {"margin": 0.1, "all methods": {"on_each_member's_sign": {"agree": 1, "disagree": 0, "too_close_to_tell": 1}, "on_each_pair's_order": {"agree": 1, "disagree": 0}}, "HSE06 against r²SCAN": {"on_each_member's_sign": {"agree": 1, "disagree": 0, "too_close_to_tell": 1}, "on_each_pair's_order": {"agree": 1, "disagree": 0}, "mean_difference": 0.025, "mean_absolute_difference_as_percent_of_the_mean_size": null, "mean_absolute_difference_in_changes_between_members_as_percent_of_their_mean_size": 5.6}, "PBEsol against r²SCAN": {"on_each_member's_sign": {"agree": 1, "disagree": 0, "too_close_to_tell": 1}, "on_each_pair's_order": {"agree": 1, "disagree": 0}, "mean_difference": -0.015, "mean_absolute_difference_as_percent_of_the_mean_size": null, "mean_absolute_difference_in_changes_between_members_as_percent_of_their_mean_size": 5.6}}}]}